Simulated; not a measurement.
{"formula": "KTl2YF6", "space_group": "P2_1/c", "property": "electric field gradients and quadrupole couplings", "method": {"name": "r²SCAN", "program": "dft", "known_error": "In our tests on 74 crystals, 83 quadrupole couplings of various elements lay typically 10% from the measured ones, and within 25% four times in five, though small ones can be far off."}, "notes": ["The gradients are for atoms at rest. Vzz is the tensor's principal value of largest size. A coupling is the size of eQVzz/h, for the isotope's tabulated quadrupole moment Q (Stone, IAEA, INDC(NDS)-0833, 2021). A site's number counts its element's sites in the structure's order.", "Spin–orbit coupling is left out, which can move the gradients at and beside Tl. In our tests it moved some heavy elements' by next to nothing, and Bi's in Bi₂Se₃ by over half.", "We haven't compared a gradient at Tl with measurement, so the known error doesn't cover it.", "The remaining notes are on the crystal's structure and ground state.", "The gap of a halide in r²SCAN is typically 25 to 35% too narrow, by our tests.", "With spin–orbit coupling a gap in r²SCAN is usually too narrow, so it needn't be nearer the real one than the gap without."], "caution": "Some of these results are doubtful; see the notes after them.", "structure": {"cell": {"a": 6.333, "b": 6.721, "c": 11.106, "beta": 124.13}, "sites": [["K", "2a", 0, 0, 0], ["Tl", "4e", 0.2303, 0.0426, 0.7408], ["Y", "2d", 0.5, 0, 0.5], ["F", "4e", 0.1803, 0.169, 0.4702], ["F", "4e", 0.2596, 0.7368, 0.4367], ["F", "4e", 0.368, 0.0514, 0.2742]], "relaxed_in": "r²SCAN", "starting_structure": "a calculated one from the Alexandria database"}, "values": {"sites": {"K": {"Vzz_1e21_V_per_m2": -1.38, "asymmetry": 0.07, "Vzz_axis": "at 42° to its shortest bond (to F)", "isotope": "39K", "quadrupole_coupling_size_MHz": 2.01, "highest_NQR_line_MHz": 1.01}, "Tl": {"Vzz_1e21_V_per_m2": -3.82, "asymmetry": 0.71}, "Y": {"Vzz_1e21_V_per_m2": -2.27, "asymmetry": 0.65}, "F1": {"Vzz_1e21_V_per_m2": -0.64, "asymmetry": 0.28}, "F2": {"Vzz_1e21_V_per_m2": -0.69, "asymmetry": 0.45}, "F3": {"Vzz_1e21_V_per_m2": 0.91, "asymmetry": 0.9}}}, "ground_state": {"method": "r²SCAN", "program": "dft", "energy_above_hull_meV_per_atom": 45, "magnetic_order": "none"}, "notes_on_the_results": {"notes": ["Among the atoms of K, Vzz lies along 2 different directions.", "Where the asymmetry is near 1, Vzz's sign and axis say little."]}, "run_times": {"this_property": ["r²SCAN single point with electric field gradients (20 atoms, 96 k-points): 14 s on 16 vCPUs (Intel Xeon)."]}}